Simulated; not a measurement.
{"formula": "BeAl2SiN4", "space_group": "I-42m", "property": "point defect", "of": {"defect": "Al on Be's site"}, "method": {"name": "HSE06 supercell at one k-point, with the atoms held where r²SCAN left them after a search in PBEsol, and corrected for its size", "program": "VASP 6.6.1, with our DFT code for the band gap and the permittivities, and pydefect 0.10.1 for the correction", "known_error": "This sort of defect wasn't checked systematically, but donors' levels deeper than 0.1 eV were 0.3 eV from measured ones on average, and anion vacancies' 0.5 eV."}, "notes": ["Charges from +1 to −1 were calculated, in a supercell of 96 atoms whose images lie 9.9 Å apart. There, at one mean-value k-point, away from Γ, VASP relaxed ten defect structures with PBEsol, and then, with r²SCAN, the best at each charge that the defect held. A relaxation stops, often at its first step in the second functional, once it is predicted to gain under 4 meV more in the first or 8 meV in the second, and that gain is counted. One that runs out of steps may have up to 50 meV left. The size correction (after Kumagai and Oba) uses a static permittivity of 8.1 to 8.8 by axis.", "Only the nearest neighbours are listed, so longer bonds may be left out.", "The remaining notes are on the crystal's structure and ground state.", "The gap in r²SCAN is typically 20 to 30% too narrow, by our tests."], "caution": "Some of these results are doubtful; see the notes after them.", "values": {"host_band_gap_eV": 4.69, "stable_charges": [1, 0], "transition_levels": [{"charges": "+1/0", "above_valence_band_eV": 4.62, "below_conduction_band_eV": 0.07, "kind": "shallow donor"}]}, "structure": {"cell": {"a": 4.22, "c": 8.446}, "sites": [["Be", "2a", 0, 0, 0], ["Al", "4d", 0, 0.5, 0.25], ["Si", "2b", 0, 0, 0.5], ["N", "8i", 0.2435, 0.2435, 0.3831]], "relaxed_in": "r²SCAN", "starting_structure": "a calculated one from the Alexandria database"}, "ground_state": {"method": "r²SCAN", "program": "our DFT code", "energy_above_hull_meV_per_atom": 50, "magnetic_order": "none"}, "notes_on_the_results": {"notes": ["VASP then ran HSE06 on two of the defect's structures and on the perfect cell, with the atoms held. Those are the states that were stable in r²SCAN or might become so, and the hybrid hasn't tested any other charge. The valence-band top is the perfect cell's highest level, moved by r²SCAN's step from its k-point to the true top, and the gap of 4.7 eV is HSE06's by our DFT code.", "As the Fermi level rises through the gap, the defect's charge goes from +1 to 0. (+1/0) is shallow: no deeper state of its electron was found, and a hydrogen-like model with a calculated band mass of 0.38 free-electron masses binds it by roughly 0.07 eV. No negative state was found to be stable in the gap.", "Counting from the valence-band top, the study from r²SCAN's energies, in the same gap, has (+1/0) shallow, about 0.07 eV from the conduction-band bottom by a hydrogen-like model.", "At a charge of +1, it has 4 N at 1.88 Å, where Be had 4 N at 1.82 Å.", "In HSE06 some of the charge is in a band at a charge of 0, so that state is left out.", "At a charge of −1 the extra electrons spread widely from each of the search's usual starting structures that settled in PBEsol, whose conduction band lies too low. So three distorted starting structures were relaxed again at a k-point where that band lies 0.47 eV higher. The lowest structure that kept those electrons localised was relaxed in r²SCAN at the usual k-point, and kept them there too.", "These further numbers aren't settled. A state at a charge of 0 isn't counted, since some of the charge is in a band. If it is counted, then by HSE06's own states, at +1 and 0, (+1/0) lies 0.31 eV inside the conduction band. The energy of so spread an electron depends on the cell. At its one k-point, the perfect crystal's lowest empty level lies 0.84 eV above the conduction-band bottom, and the electron gains up to 0.14 eV by exchange with itself.", "A shallow level's depth isn't the hybrid's own, since the model takes its mass and permittivity from the study in r²SCAN. HSE06 often makes so wide a gap too narrow, by a few tenths of an eV or, in the widest, by over 2 eV, so levels may lie further from one edge or both than is given, and one just inside the true gap may be missed."]}, "run_times": {"this_property": ["Our DFT code, r²SCAN single point (8 atoms, 128 k-points): 5 s on 4 vCPUs (Intel Xeon 6975P-C).", "Our DFT code, HSE06 single point with band energies (8 atoms, 75 k-points, bands at 1 k-point): 6 s on 16 vCPUs (Intel Xeon Platinum 8488C).", "Our DFT code, r²SCAN single point with band energies (8 atoms, 245 k-points, bands at 4 k-points): 7 s on 4 vCPUs (Intel Xeon Platinum 8259CL).", "Our DFT code, r²SCAN DFPT Γ-point phonons, permittivity and Born charges with their ground state (8 atoms, 128 k-points, further k-points of its own for the field's response): 20 s on 4 vCPUs (Intel Xeon Platinum 8124M).", "pydefect, finite-size charge corrections, 14 runs: 2 to 4 s each on 4 vCPUs, summing to 34 s.", "Its runs, timed or not, include those on the perfect crystal, and the semilocal search for the defect's structures."]}}